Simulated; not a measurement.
{"series": "A free film of polar orthorhombic (Pca2₁) Hf0.5Zr0.5O2 with (110) faces, 8 layers of cations thick, at its crystal's own lattice, with both faces ended alike", "what_changes": "the ending", "about": "These values are gathered from the members' own records, and the series may have further members that aren't given here. A pair of members is compared in the methods that have both. The methods disagree on it if two put it in opposite orders, each by more than any stated margin, and it's otherwise too close to tell if one is within that margin. Signs are counted likewise. A percentage is null where the mean size is within the margin. Agreement between methods doesn't show that they're right.", "quantities": [{"quantity": "the film's gap, in eV", "methods_and_checks": [{"for": ["bare"], "about": "Single points, in VASP unless another code is named, on r²SCAN+rVV10 structures that the learned potential PET-MAD searched, at 0 K with static nuclei. One-shot HSE06 is HSE06's energy and levels on r²SCAN+rVV10's orbitals, without self-consistency. The crystals' ionisation energies in HSE06, one-shot or self-consistent, against 9 from photoemission on oxides and GaN: 7% off on average (our mark is 10%), and 3 are too large in size; the changes between them are 71% off (mark 50%), and 24 of 27 go the right way. This missed our marks. A search with twice the effort, from another seed, found a lower form, by over 0.02 J/m², in 0 of 40 bare films that keep their phase. The largest gain was 0.00 J/m², or 0% of their mean surface energy. The records give the forms so found, but a film with no such start may have missed as much. One-shot gaps are wider than self-consistent ones by 10% in TiO2, 32% in CeO2, and within 5% of them in our other compounds that had both."}, {"for": ["1 × (H2O taken up) on each face", "2 × (H2O taken up) on each face", "3 × (H2O taken up) on each face", "4 × (H2O taken up) on each face", "5 × (H2O taken up) on each face", "1 × (HF taken up) on each face", "3 × (HF taken up) on each face", "1 × (HCl taken up) on each face", "3 × (HCl taken up) on each face", "1 × (NH3 taken up) on each face", "3 × (NH3 taken up) on each face", "1 × (O replaced by NH) on each face", "3 × (O replaced by NH) on each face"], "about": "Single points, in VASP unless another code is named, on r²SCAN+rVV10 structures that the learned potential PET-MAD searched, at 0 K with static nuclei. One-shot HSE06 is HSE06's energy and levels on r²SCAN+rVV10's orbitals, without self-consistency. The crystals' ionisation energies in HSE06, one-shot or self-consistent, against 9 from photoemission on oxides and GaN: 7% off on average (our mark is 10%), and 3 are too large in size; the changes between them are 71% off (mark 50%), and 24 of 27 go the right way. This missed our marks. A search with twice the effort, from another seed, found a lower form, by over 0.02 J/m², in 3 of 34 films with an ending or moved ions that keep their phase. The largest gain was 0.09 J/m², or 8% of their mean surface energy. The records give the forms so found, but a film with no such start may have missed as much. With hydrogen on the faces, the levels depend on which of several nearly tied arrangements is lowest. In 33 of our first 94 watered films with several forms, those within 0.1 eV of each other differed by over 0.5 eV in the vacuum's step, and by up to 1.9 eV, or 30% of an ionisation energy. One-shot gaps are wider than self-consistent ones by 10% in TiO2, 32% in CeO2, and within 5% of them in our other compounds that had both."}, {"for": ["1 × (O replaced by 2 F) on each face", "2 × (O replaced by 2 F) on each face", "3 × (O replaced by 2 F) on each face", "1 × (O replaced by 2 Cl) on each face", "1 × (3 O replaced by 2 N) on each face", "1 × (O added as a peroxide) on each face", "3 × (O added as a peroxide) on each face"], "about": "Single points, in VASP unless another code is named, on r²SCAN+rVV10 structures that the learned potential PET-MAD searched, at 0 K with static nuclei. One-shot HSE06 is HSE06's energy and levels on r²SCAN+rVV10's orbitals, without self-consistency. The crystals' ionisation energies in HSE06, one-shot or self-consistent, against 9 from photoemission on oxides and GaN: 7% off on average (our mark is 10%), and 3 are too large in size; the changes between them are 71% off (mark 50%), and 24 of 27 go the right way. This missed our marks. A search with twice the effort, from another seed, found a lower form, by over 0.02 J/m², in 3 of 34 films with an ending or moved ions that keep their phase. The largest gain was 0.09 J/m², or 8% of their mean surface energy. The records give the forms so found, but a film with no such start may have missed as much. One-shot gaps are wider than self-consistent ones by 10% in TiO2, 32% in CeO2, and within 5% of them in our other compounds that had both."}], "members": [{"member": "bare", "r²SCAN+rVV10": 4.02, "one-shot HSE06": 5.22, "HSE06": 5.1}, {"member": "1 × (H2O taken up) on each face", "r²SCAN+rVV10": 4.47, "one-shot HSE06": 5.72}, {"member": "2 × (H2O taken up) on each face", "r²SCAN+rVV10": 4.71, "one-shot HSE06": 5.95}, {"member": "3 × (H2O taken up) on each face", "r²SCAN+rVV10": 4.72, "one-shot HSE06": 5.96}, {"member": "4 × (H2O taken up) on each face", "note": "Some of its molecules are on no cation, and its levels depend on how those are turned, so they aren't compared."}, {"member": "5 × (H2O taken up) on each face", "note": "Some of its molecules are on no cation, and its levels depend on how those are turned, so they aren't compared."}, {"member": "1 × (HF taken up) on each face", "r²SCAN+rVV10": 4.49, "one-shot HSE06": 5.74, "HSE06": 5.64}, {"member": "3 × (HF taken up) on each face", "r²SCAN+rVV10": 4.71, "one-shot HSE06": 5.94}, {"member": "1 × (HCl taken up) on each face", "r²SCAN+rVV10": 4.46, "one-shot HSE06": 5.69}, {"member": "3 × (HCl taken up) on each face", "r²SCAN+rVV10": 4.1, "one-shot HSE06": 5.22}, {"member": "1 × (NH3 taken up) on each face", "r²SCAN+rVV10": 4.38, "one-shot HSE06": 5.53}, {"member": "3 × (NH3 taken up) on each face", "note": "Some of its molecules are on no cation, and its levels depend on how those are turned, so they aren't compared."}, {"member": "1 × (O replaced by 2 F) on each face", "r²SCAN+rVV10": 4.44, "one-shot HSE06": 5.7, "HSE06": 5.59}, {"member": "2 × (O replaced by 2 F) on each face", "r²SCAN+rVV10": 4.72, "one-shot HSE06": 5.96}, {"member": "3 × (O replaced by 2 F) on each face", "note": "It lies on another cut of the crystal than the one that breaks the fewest bonds, on which it ended higher or left its phase. Its cut leaves part of a rumpled layer on each face, so each of its layers here joins parts of two. Like films may lie on either cut, and a difference between them can be mainly due to that. The bare film that its change counts from lies on another cut of the crystal, so that change includes rearranging the film from one cut to the other. Its cut leaves two unlike faces.", "r²SCAN+rVV10": 4.69, "one-shot HSE06": 5.94}, {"member": "1 × (O replaced by 2 Cl) on each face", "r²SCAN+rVV10": 4.07, "one-shot HSE06": 5.22}, {"member": "1 × (O replaced by NH) on each face", "r²SCAN+rVV10": 3.85, "one-shot HSE06": 4.9, "HSE06": 4.78}, {"member": "3 × (O replaced by NH) on each face", "r²SCAN+rVV10": 3.53, "one-shot HSE06": 4.31, "HSE06": 4.17}, {"member": "1 × (3 O replaced by 2 N) on each face", "r²SCAN+rVV10": 3.47, "one-shot HSE06": 4.43, "HSE06": 4.33}, {"member": "1 × (O added as a peroxide) on each face", "note": "Its peroxide takes another site than in the like films of HfO2 and ZrO2. The two nearly tie, but give other stresses and levels."}, {"member": "3 × (O added as a peroxide) on each face", "r²SCAN+rVV10": 2.74, "one-shot HSE06": 4.06}]}, {"quantity": "the crystal's ionisation energy through the film's faces, as their mean, in eV", "methods_and_checks": [{"for": ["bare"], "about": "Single points, in VASP unless another code is named, on r²SCAN+rVV10 structures that the learned potential PET-MAD searched, at 0 K with static nuclei. One-shot HSE06 is HSE06's energy and levels on r²SCAN+rVV10's orbitals, without self-consistency. The crystals' ionisation energies in HSE06, one-shot or self-consistent, against 9 from photoemission on oxides and GaN: 7% off on average (our mark is 10%), and 3 are too large in size; the changes between them are 71% off (mark 50%), and 24 of 27 go the right way. This missed our marks. A search with twice the effort, from another seed, found a lower form, by over 0.02 J/m², in 0 of 40 bare films that keep their phase. The largest gain was 0.00 J/m², or 0% of their mean surface energy. The records give the forms so found, but a film with no such start may have missed as much. One-shot gaps are wider than self-consistent ones by 10% in TiO2, 32% in CeO2, and within 5% of them in our other compounds that had both."}, {"for": ["1 × (H2O taken up) on each face", "2 × (H2O taken up) on each face", "3 × (H2O taken up) on each face", "4 × (H2O taken up) on each face", "5 × (H2O taken up) on each face", "1 × (HF taken up) on each face", "3 × (HF taken up) on each face", "1 × (HCl taken up) on each face", "3 × (HCl taken up) on each face", "1 × (NH3 taken up) on each face", "3 × (NH3 taken up) on each face", "1 × (O replaced by NH) on each face", "3 × (O replaced by NH) on each face"], "about": "Single points, in VASP unless another code is named, on r²SCAN+rVV10 structures that the learned potential PET-MAD searched, at 0 K with static nuclei. One-shot HSE06 is HSE06's energy and levels on r²SCAN+rVV10's orbitals, without self-consistency. The crystals' ionisation energies in HSE06, one-shot or self-consistent, against 9 from photoemission on oxides and GaN: 7% off on average (our mark is 10%), and 3 are too large in size; the changes between them are 71% off (mark 50%), and 24 of 27 go the right way. This missed our marks. A search with twice the effort, from another seed, found a lower form, by over 0.02 J/m², in 3 of 34 films with an ending or moved ions that keep their phase. The largest gain was 0.09 J/m², or 8% of their mean surface energy. The records give the forms so found, but a film with no such start may have missed as much. With hydrogen on the faces, the levels depend on which of several nearly tied arrangements is lowest. In 33 of our first 94 watered films with several forms, those within 0.1 eV of each other differed by over 0.5 eV in the vacuum's step, and by up to 1.9 eV, or 30% of an ionisation energy. One-shot gaps are wider than self-consistent ones by 10% in TiO2, 32% in CeO2, and within 5% of them in our other compounds that had both."}, {"for": ["1 × (O replaced by 2 F) on each face", "2 × (O replaced by 2 F) on each face", "3 × (O replaced by 2 F) on each face", "1 × (O replaced by 2 Cl) on each face", "1 × (3 O replaced by 2 N) on each face", "1 × (O added as a peroxide) on each face", "3 × (O added as a peroxide) on each face"], "about": "Single points, in VASP unless another code is named, on r²SCAN+rVV10 structures that the learned potential PET-MAD searched, at 0 K with static nuclei. One-shot HSE06 is HSE06's energy and levels on r²SCAN+rVV10's orbitals, without self-consistency. The crystals' ionisation energies in HSE06, one-shot or self-consistent, against 9 from photoemission on oxides and GaN: 7% off on average (our mark is 10%), and 3 are too large in size; the changes between them are 71% off (mark 50%), and 24 of 27 go the right way. This missed our marks. A search with twice the effort, from another seed, found a lower form, by over 0.02 J/m², in 3 of 34 films with an ending or moved ions that keep their phase. The largest gain was 0.09 J/m², or 8% of their mean surface energy. The records give the forms so found, but a film with no such start may have missed as much. One-shot gaps are wider than self-consistent ones by 10% in TiO2, 32% in CeO2, and within 5% of them in our other compounds that had both."}], "members": [{"member": "bare", "r²SCAN+rVV10": 6.16, "one-shot HSE06": 6.91, "HSE06": 6.83}, {"member": "1 × (H2O taken up) on each face", "r²SCAN+rVV10": 6.43, "one-shot HSE06": 7.18}, {"member": "2 × (H2O taken up) on each face", "r²SCAN+rVV10": 6.75, "one-shot HSE06": 7.5}, {"member": "3 × (H2O taken up) on each face", "r²SCAN+rVV10": 5.85, "one-shot HSE06": 6.6}, {"member": "4 × (H2O taken up) on each face", "note": "Some of its molecules are on no cation, and its levels depend on how those are turned, so they aren't compared."}, {"member": "5 × (H2O taken up) on each face", "note": "Some of its molecules are on no cation, and its levels depend on how those are turned, so they aren't compared."}, {"member": "1 × (HF taken up) on each face", "r²SCAN+rVV10": 7.6, "one-shot HSE06": 8.35, "HSE06": 8.37}, {"member": "3 × (HF taken up) on each face", "r²SCAN+rVV10": 7.91, "one-shot HSE06": 8.66}, {"member": "1 × (HCl taken up) on each face", "r²SCAN+rVV10": 8.12, "one-shot HSE06": 8.87}, {"member": "3 × (HCl taken up) on each face", "r²SCAN+rVV10": 8.68, "one-shot HSE06": 9.43}, {"member": "1 × (NH3 taken up) on each face", "r²SCAN+rVV10": 6.2, "one-shot HSE06": 6.95}, {"member": "3 × (NH3 taken up) on each face", "note": "Some of its molecules are on no cation, and its levels depend on how those are turned, so they aren't compared."}, {"member": "1 × (O replaced by 2 F) on each face", "r²SCAN+rVV10": 8.32, "one-shot HSE06": 9.07, "HSE06": 9.12}, {"member": "2 × (O replaced by 2 F) on each face", "r²SCAN+rVV10": 9.65, "one-shot HSE06": 10.4}, {"member": "3 × (O replaced by 2 F) on each face", "note": "It lies on another cut of the crystal than the one that breaks the fewest bonds, on which it ended higher or left its phase. Its cut leaves part of a rumpled layer on each face, so each of its layers here joins parts of two. Like films may lie on either cut, and a difference between them can be mainly due to that. The bare film that its change counts from lies on another cut of the crystal, so that change includes rearranging the film from one cut to the other. Its cut leaves two unlike faces.", "r²SCAN+rVV10": 9.26, "one-shot HSE06": 10.01}, {"member": "1 × (O replaced by 2 Cl) on each face", "r²SCAN+rVV10": 8.88, "one-shot HSE06": 9.63}, {"member": "1 × (O replaced by NH) on each face", "r²SCAN+rVV10": 6.04, "one-shot HSE06": 6.8, "HSE06": 6.71}, {"member": "3 × (O replaced by NH) on each face", "r²SCAN+rVV10": 5.42, "one-shot HSE06": 6.18, "HSE06": 6.06}, {"member": "1 × (3 O replaced by 2 N) on each face", "r²SCAN+rVV10": 5.84, "one-shot HSE06": 6.6, "HSE06": 6.47}, {"member": "1 × (O added as a peroxide) on each face", "note": "Its peroxide takes another site than in the like films of HfO2 and ZrO2. The two nearly tie, but give other stresses and levels."}, {"member": "3 × (O added as a peroxide) on each face", "r²SCAN+rVV10": 8.95, "one-shot HSE06": 9.7}]}, {"quantity": "the mean surface stress, in N/m", "methods_and_checks": [{"for": ["bare"], "about": "Single points, in VASP unless another code is named, on r²SCAN+rVV10 structures that the learned potential PET-MAD searched, at 0 K with static nuclei. One-shot HSE06 is HSE06's energy and levels on r²SCAN+rVV10's orbitals, without self-consistency. It hasn't been checked against measurements. A search with twice the effort, from another seed, found a lower form, by over 0.02 J/m², in 0 of 40 bare films that keep their phase. The largest gain was 0.00 J/m², or 0% of their mean surface energy. The records give the forms so found, but a film with no such start may have missed as much."}, {"for": ["1 × (H2O taken up) on each face", "2 × (H2O taken up) on each face", "3 × (H2O taken up) on each face", "4 × (H2O taken up) on each face", "5 × (H2O taken up) on each face", "1 × (HF taken up) on each face", "3 × (HF taken up) on each face", "1 × (HCl taken up) on each face", "3 × (HCl taken up) on each face", "1 × (NH3 taken up) on each face", "3 × (NH3 taken up) on each face", "1 × (O replaced by 2 F) on each face", "2 × (O replaced by 2 F) on each face", "3 × (O replaced by 2 F) on each face", "1 × (O replaced by 2 Cl) on each face", "1 × (O replaced by NH) on each face", "3 × (O replaced by NH) on each face", "1 × (3 O replaced by 2 N) on each face", "1 × (O added as a peroxide) on each face", "3 × (O added as a peroxide) on each face"], "about": "Single points, in VASP unless another code is named, on r²SCAN+rVV10 structures that the learned potential PET-MAD searched, at 0 K with static nuclei. One-shot HSE06 is HSE06's energy and levels on r²SCAN+rVV10's orbitals, without self-consistency. It hasn't been checked against measurements. A search with twice the effort, from another seed, found a lower form, by over 0.02 J/m², in 3 of 34 films with an ending or moved ions that keep their phase. The largest gain was 0.09 J/m², or 8% of their mean surface energy. The records give the forms so found, but a film with no such start may have missed as much."}], "members": [{"member": "bare", "r²SCAN+rVV10": -0.93}, {"member": "1 × (H2O taken up) on each face", "r²SCAN+rVV10": -0.43}, {"member": "2 × (H2O taken up) on each face", "r²SCAN+rVV10": -1.0}, {"member": "3 × (H2O taken up) on each face", "r²SCAN+rVV10": -0.63}, {"member": "4 × (H2O taken up) on each face", "note": "Some of its molecules are on no cation, and its levels depend on how those are turned, so they aren't compared.", "r²SCAN+rVV10": -0.47}, {"member": "5 × (H2O taken up) on each face", "note": "Some of its molecules are on no cation, and its levels depend on how those are turned, so they aren't compared.", "r²SCAN+rVV10": -1.17}, {"member": "1 × (HF taken up) on each face", "r²SCAN+rVV10": -0.53}, {"member": "3 × (HF taken up) on each face", "r²SCAN+rVV10": -0.31}, {"member": "1 × (HCl taken up) on each face", "r²SCAN+rVV10": -0.44}, {"member": "3 × (HCl taken up) on each face", "r²SCAN+rVV10": -2.19}, {"member": "1 × (NH3 taken up) on each face", "r²SCAN+rVV10": -0.81}, {"member": "3 × (NH3 taken up) on each face", "note": "Some of its molecules are on no cation, and its levels depend on how those are turned, so they aren't compared.", "r²SCAN+rVV10": -0.7}, {"member": "1 × (O replaced by 2 F) on each face", "r²SCAN+rVV10": -0.12}, {"member": "2 × (O replaced by 2 F) on each face", "r²SCAN+rVV10": -1.03}, {"member": "3 × (O replaced by 2 F) on each face", "note": "It lies on another cut of the crystal than the one that breaks the fewest bonds, on which it ended higher or left its phase. Its cut leaves part of a rumpled layer on each face, so each of its layers here joins parts of two. Like films may lie on either cut, and a difference between them can be mainly due to that. The bare film that its change counts from lies on another cut of the crystal, so that change includes rearranging the film from one cut to the other. Its cut leaves two unlike faces.", "r²SCAN+rVV10": -0.5}, {"member": "1 × (O replaced by 2 Cl) on each face", "r²SCAN+rVV10": -0.69}, {"member": "1 × (O replaced by NH) on each face", "r²SCAN+rVV10": -1.26}, {"member": "3 × (O replaced by NH) on each face", "r²SCAN+rVV10": 1.37}, {"member": "1 × (3 O replaced by 2 N) on each face", "r²SCAN+rVV10": -0.07}, {"member": "1 × (O added as a peroxide) on each face", "note": "Its peroxide takes another site than in the like films of HfO2 and ZrO2. The two nearly tie, but give other stresses and levels."}, {"member": "3 × (O added as a peroxide) on each face", "r²SCAN+rVV10": -1.55}]}, {"quantity": "the polar shift in the film's middle, as a percentage of the crystal's", "methods_and_checks": [{"for": ["bare"], "about": "Single points, in VASP unless another code is named, on r²SCAN+rVV10 structures that the learned potential PET-MAD searched, at 0 K with static nuclei. One-shot HSE06 is HSE06's energy and levels on r²SCAN+rVV10's orbitals, without self-consistency. It hasn't been checked against measurements. A search with twice the effort, from another seed, found a lower form, by over 0.02 J/m², in 0 of 40 bare films that keep their phase. The largest gain was 0.00 J/m², or 0% of their mean surface energy. The records give the forms so found, but a film with no such start may have missed as much."}, {"for": ["1 × (H2O taken up) on each face", "2 × (H2O taken up) on each face", "3 × (H2O taken up) on each face", "4 × (H2O taken up) on each face", "5 × (H2O taken up) on each face", "1 × (HF taken up) on each face", "3 × (HF taken up) on each face", "1 × (HCl taken up) on each face", "3 × (HCl taken up) on each face", "1 × (NH3 taken up) on each face", "3 × (NH3 taken up) on each face", "1 × (O replaced by NH) on each face", "3 × (O replaced by NH) on each face"], "about": "Single points, in VASP unless another code is named, on r²SCAN+rVV10 structures that the learned potential PET-MAD searched, at 0 K with static nuclei. One-shot HSE06 is HSE06's energy and levels on r²SCAN+rVV10's orbitals, without self-consistency. It hasn't been checked against measurements. A search with twice the effort, from another seed, found a lower form, by over 0.02 J/m², in 3 of 34 films with an ending or moved ions that keep their phase. The largest gain was 0.09 J/m², or 8% of their mean surface energy. The records give the forms so found, but a film with no such start may have missed as much. With hydrogen on the faces, the levels depend on which of several nearly tied arrangements is lowest. In 33 of our first 94 watered films with several forms, those within 0.1 eV of each other differed by over 0.5 eV in the vacuum's step, and by up to 1.9 eV, or 30% of an ionisation energy."}, {"for": ["1 × (O replaced by 2 F) on each face", "2 × (O replaced by 2 F) on each face", "3 × (O replaced by 2 F) on each face", "1 × (O replaced by 2 Cl) on each face", "1 × (3 O replaced by 2 N) on each face", "1 × (O added as a peroxide) on each face", "3 × (O added as a peroxide) on each face"], "about": "Single points, in VASP unless another code is named, on r²SCAN+rVV10 structures that the learned potential PET-MAD searched, at 0 K with static nuclei. One-shot HSE06 is HSE06's energy and levels on r²SCAN+rVV10's orbitals, without self-consistency. It hasn't been checked against measurements. A search with twice the effort, from another seed, found a lower form, by over 0.02 J/m², in 3 of 34 films with an ending or moved ions that keep their phase. The largest gain was 0.09 J/m², or 8% of their mean surface energy. The records give the forms so found, but a film with no such start may have missed as much."}], "members": [{"member": "bare", "r²SCAN+rVV10": 99.0}, {"member": "1 × (H2O taken up) on each face", "r²SCAN+rVV10": 95.0}, {"member": "2 × (H2O taken up) on each face", "r²SCAN+rVV10": 95.0}, {"member": "3 × (H2O taken up) on each face", "r²SCAN+rVV10": 96.0}, {"member": "4 × (H2O taken up) on each face", "note": "Some of its molecules are on no cation, and its levels depend on how those are turned, so they aren't compared.", "r²SCAN+rVV10": 96.0}, {"member": "5 × (H2O taken up) on each face", "note": "Some of its molecules are on no cation, and its levels depend on how those are turned, so they aren't compared.", "r²SCAN+rVV10": 96.0}, {"member": "1 × (HF taken up) on each face", "r²SCAN+rVV10": 94.0}, {"member": "3 × (HF taken up) on each face", "r²SCAN+rVV10": 95.0}, {"member": "1 × (HCl taken up) on each face", "r²SCAN+rVV10": 95.0}, {"member": "3 × (HCl taken up) on each face", "r²SCAN+rVV10": 89.0}, {"member": "1 × (NH3 taken up) on each face", "r²SCAN+rVV10": 96.0}, {"member": "3 × (NH3 taken up) on each face", "note": "Some of its molecules are on no cation, and its levels depend on how those are turned, so they aren't compared.", "r²SCAN+rVV10": 96.0}, {"member": "1 × (O replaced by 2 F) on each face", "r²SCAN+rVV10": 93.0}, {"member": "2 × (O replaced by 2 F) on each face", "r²SCAN+rVV10": 90.0}, {"member": "3 × (O replaced by 2 F) on each face", "note": "It lies on another cut of the crystal than the one that breaks the fewest bonds, on which it ended higher or left its phase. Its cut leaves part of a rumpled layer on each face, so each of its layers here joins parts of two. Like films may lie on either cut, and a difference between them can be mainly due to that. The bare film that its change counts from lies on another cut of the crystal, so that change includes rearranging the film from one cut to the other. Its cut leaves two unlike faces.", "r²SCAN+rVV10": 93.0}, {"member": "1 × (O replaced by 2 Cl) on each face", "r²SCAN+rVV10": 91.0}, {"member": "1 × (O replaced by NH) on each face", "r²SCAN+rVV10": 99.0}, {"member": "3 × (O replaced by NH) on each face", "r²SCAN+rVV10": 78.0}, {"member": "1 × (3 O replaced by 2 N) on each face", "r²SCAN+rVV10": 79.0}, {"member": "1 × (O added as a peroxide) on each face", "note": "Its peroxide takes another site than in the like films of HfO2 and ZrO2. The two nearly tie, but give other stresses and levels.", "r²SCAN+rVV10": 91.0}, {"member": "3 × (O added as a peroxide) on each face", "r²SCAN+rVV10": 98.0}]}, {"quantity": "the mean surface energy of its two faces, against free H2O at 0 K, in J/m²", "methods_and_checks": ["Single points, in VASP unless another code is named, on r²SCAN+rVV10 structures that the learned potential PET-MAD searched, at 0 K with static nuclei. One-shot HSE06 is HSE06's energy and levels on r²SCAN+rVV10's orbitals, without self-consistency. r²SCAN+rVV10's adsorption energies of water, with no vibrations, against 10 heats measured on oxides' powders: 39% off on average (our mark is 25%), and 10 are too large in size; the changes between them are 59% off (mark 50%), and 26 of 33 go the right way. This missed our marks. r²SCAN+rVV10's adsorption energies of water and ammonia, with no vibrations, against 6 from thermal desorption off single faces of TiO2 and MgO: 24% off on average (our mark is 25%), and 5 are too large in size; the changes between them are 40% off (mark 50%), and 6 of 6 go the right way. This met our marks. r²SCAN+rVV10's surface energies with water, against 7 measured on powders: 62% off on average (our mark is 25%), and 0 are too large in size; the changes between them are 92% off (mark 50%), and 13 of 17 go the right way. This missed our marks. A search with twice the effort, from another seed, found a lower form, by over 0.02 J/m², in 3 of 34 films with an ending or moved ions that keep their phase. The largest gain was 0.09 J/m², or 8% of their mean surface energy. The records give the forms so found, but a film with no such start may have missed as much."], "members": [{"member": "1 × (H2O taken up) on each face", "r²SCAN+rVV10": 0.984, "r²SCAN": 0.791, "PBEsol": 0.73, "LDA": 0.796, "one-shot HSE06": 0.703}, {"member": "2 × (H2O taken up) on each face", "r²SCAN+rVV10": 0.211, "r²SCAN": 0.082, "PBEsol": 0.074, "LDA": -0.02, "one-shot HSE06": 0.077}, {"member": "3 × (H2O taken up) on each face", "r²SCAN+rVV10": -0.318, "r²SCAN": -0.369, "PBEsol": -0.414, "LDA": -0.722, "one-shot HSE06": -0.268}, {"member": "4 × (H2O taken up) on each face", "note": "Some of its molecules are on no cation, and its levels depend on how those are turned, so they aren't compared.", "r²SCAN+rVV10": -0.683, "r²SCAN": -0.673, "PBEsol": -0.731, "LDA": -1.179, "one-shot HSE06": -0.495}, {"member": "5 × (H2O taken up) on each face", "note": "Some of its molecules are on no cation, and its levels depend on how those are turned, so they aren't compared.", "r²SCAN+rVV10": -0.956, "r²SCAN": -0.907, "PBEsol": -1.016, "LDA": -1.611, "one-shot HSE06": -0.693}], "agreement": {"margin": 0.02, "all methods": {"on_each_member's_sign": {"agree": 4, "disagree": 0, "too_close_to_tell": 1}, "on_each_pair's_order": {"agree": 10, "disagree": 0}}, "r²SCAN against r²SCAN+rVV10": {"on_each_member's_sign": {"agree": 5, "disagree": 0}, "on_each_pair's_order": {"agree": 10, "disagree": 0}, "mean_difference": -0.0628, "mean_absolute_difference_as_percent_of_the_mean_size": 13.7, "mean_absolute_difference_in_changes_between_members_as_percent_of_their_mean_size": 13.0}, "PBEsol against r²SCAN+rVV10": {"on_each_member's_sign": {"agree": 5, "disagree": 0}, "on_each_pair's_order": {"agree": 10, "disagree": 0}, "mean_difference": -0.119, "mean_absolute_difference_as_percent_of_the_mean_size": 18.9, "mean_absolute_difference_in_changes_between_members_as_percent_of_their_mean_size": 10.2}, "LDA against r²SCAN+rVV10": {"on_each_member's_sign": {"agree": 4, "disagree": 0, "too_close_to_tell": 1}, "on_each_pair's_order": {"agree": 10, "disagree": 0}, "mean_difference": -0.395, "mean_absolute_difference_as_percent_of_the_mean_size": 62.6, "mean_absolute_difference_in_changes_between_members_as_percent_of_their_mean_size": 25.1}, "one-shot HSE06 against r²SCAN+rVV10": {"on_each_member's_sign": {"agree": 5, "disagree": 0}, "on_each_pair's_order": {"agree": 10, "disagree": 0}, "mean_difference": 0.0172, "mean_absolute_difference_as_percent_of_the_mean_size": 29.1, "mean_absolute_difference_in_changes_between_members_as_percent_of_their_mean_size": 29.5}}}, {"quantity": "the film's energy over the compound's usual crystal, against free H2O at 0 K, in meV per cation", "methods_and_checks": ["Single points, in VASP unless another code is named, on r²SCAN+rVV10 structures that the learned potential PET-MAD searched, at 0 K with static nuclei. One-shot HSE06 is HSE06's energy and levels on r²SCAN+rVV10's orbitals, without self-consistency. r²SCAN+rVV10's adsorption energies of water, with no vibrations, against 10 heats measured on oxides' powders: 39% off on average (our mark is 25%), and 10 are too large in size; the changes between them are 59% off (mark 50%), and 26 of 33 go the right way. This missed our marks. r²SCAN+rVV10's adsorption energies of water and ammonia, with no vibrations, against 6 from thermal desorption off single faces of TiO2 and MgO: 24% off on average (our mark is 25%), and 5 are too large in size; the changes between them are 40% off (mark 50%), and 6 of 6 go the right way. This met our marks. r²SCAN+rVV10's surface energies with water, against 7 measured on powders: 62% off on average (our mark is 25%), and 0 are too large in size; the changes between them are 92% off (mark 50%), and 13 of 17 go the right way. This missed our marks. A search with twice the effort, from another seed, found a lower form, by over 0.02 J/m², in 3 of 34 films with an ending or moved ions that keep their phase. The largest gain was 0.09 J/m², or 8% of their mean surface energy. The records give the forms so found, but a film with no such start may have missed as much."], "members": [{"member": "1 × (H2O taken up) on each face", "r²SCAN+rVV10": 321.8, "r²SCAN": 282.6, "PBEsol": 265.6, "LDA": 272.6, "one-shot HSE06": 268.8}, {"member": "2 × (H2O taken up) on each face", "r²SCAN+rVV10": 99.9, "r²SCAN": 78.8, "PBEsol": 77.2, "LDA": 38.2, "one-shot HSE06": 88.9}, {"member": "3 × (H2O taken up) on each face", "r²SCAN+rVV10": -52.0, "r²SCAN": -50.6, "PBEsol": -63.0, "LDA": -163.6, "one-shot HSE06": -10.1}, {"member": "4 × (H2O taken up) on each face", "note": "Some of its molecules are on no cation, and its levels depend on how those are turned, so they aren't compared.", "r²SCAN+rVV10": -156.8, "r²SCAN": -137.9, "PBEsol": -154.0, "LDA": -294.9, "one-shot HSE06": -75.5}, {"member": "5 × (H2O taken up) on each face", "note": "Some of its molecules are on no cation, and its levels depend on how those are turned, so they aren't compared.", "r²SCAN+rVV10": -235.3, "r²SCAN": -205.3, "PBEsol": -236.0, "LDA": -418.8, "one-shot HSE06": -132.2}], "agreement": {"margin": 3.0, "all methods": {"on_each_member's_sign": {"agree": 5, "disagree": 0}, "on_each_pair's_order": {"agree": 10, "disagree": 0}}, "r²SCAN against r²SCAN+rVV10": {"on_each_member's_sign": {"agree": 5, "disagree": 0}, "on_each_pair's_order": {"agree": 10, "disagree": 0}, "mean_difference": -2.0, "mean_absolute_difference_as_percent_of_the_mean_size": 12.8, "mean_absolute_difference_in_changes_between_members_as_percent_of_their_mean_size": 13.0}, "PBEsol against r²SCAN+rVV10": {"on_each_member's_sign": {"agree": 5, "disagree": 0}, "on_each_pair's_order": {"agree": 10, "disagree": 0}, "mean_difference": -17.6, "mean_absolute_difference_as_percent_of_the_mean_size": 10.8, "mean_absolute_difference_in_changes_between_members_as_percent_of_their_mean_size": 10.2}, "LDA against r²SCAN+rVV10": {"on_each_member's_sign": {"agree": 5, "disagree": 0}, "on_each_pair's_order": {"agree": 10, "disagree": 0}, "mean_difference": -109.0, "mean_absolute_difference_as_percent_of_the_mean_size": 62.8, "mean_absolute_difference_in_changes_between_members_as_percent_of_their_mean_size": 25.2}, "one-shot HSE06 against r²SCAN+rVV10": {"on_each_member's_sign": {"agree": 5, "disagree": 0}, "on_each_pair's_order": {"agree": 10, "disagree": 0}, "mean_difference": 32.5, "mean_absolute_difference_as_percent_of_the_mean_size": 33.5, "mean_absolute_difference_in_changes_between_members_as_percent_of_their_mean_size": 29.5}}}, {"quantity": "the energy of the change from the bare film, against free H2O at 0 K, in eV for each (H2O taken up)", "methods_and_checks": ["Single points, in VASP unless another code is named, on r²SCAN+rVV10 structures that the learned potential PET-MAD searched, at 0 K with static nuclei. One-shot HSE06 is HSE06's energy and levels on r²SCAN+rVV10's orbitals, without self-consistency. r²SCAN+rVV10's adsorption energies of water, with no vibrations, against 10 heats measured on oxides' powders: 39% off on average (our mark is 25%), and 10 are too large in size; the changes between them are 59% off (mark 50%), and 26 of 33 go the right way. This missed our marks. r²SCAN+rVV10's adsorption energies of water and ammonia, with no vibrations, against 6 from thermal desorption off single faces of TiO2 and MgO: 24% off on average (our mark is 25%), and 5 are too large in size; the changes between them are 40% off (mark 50%), and 6 of 6 go the right way. This met our marks. r²SCAN+rVV10's surface energies with water, against 7 measured on powders: 62% off on average (our mark is 25%), and 0 are too large in size; the changes between them are 92% off (mark 50%), and 13 of 17 go the right way. This missed our marks. A search with twice the effort, from another seed, found a lower form, by over 0.02 J/m², in 3 of 34 films with an ending or moved ions that keep their phase. The largest gain was 0.09 J/m², or 8% of their mean surface energy. The records give the forms so found, but a film with no such start may have missed as much."], "members": [{"member": "1 × (H2O taken up) on each face", "r²SCAN+rVV10": -2.25, "r²SCAN": -2.139, "PBEsol": -1.977, "LDA": -2.27, "one-shot HSE06": -2.042}, {"member": "2 × (H2O taken up) on each face", "r²SCAN+rVV10": -2.013, "r²SCAN": -1.885, "PBEsol": -1.742, "LDA": -2.072, "one-shot HSE06": -1.741}, {"member": "3 × (H2O taken up) on each face", "r²SCAN+rVV10": -1.747, "r²SCAN": -1.602, "PBEsol": -1.535, "LDA": -1.92, "one-shot HSE06": -1.424}, {"member": "4 × (H2O taken up) on each face", "note": "Some of its molecules are on no cation, and its levels depend on how those are turned, so they aren't compared.", "r²SCAN+rVV10": -1.52, "r²SCAN": -1.376, "PBEsol": -1.334, "LDA": -1.702, "one-shot HSE06": -1.199}, {"member": "5 × (H2O taken up) on each face", "note": "Some of its molecules are on no cation, and its levels depend on how those are turned, so they aren't compared.", "r²SCAN+rVV10": -1.341, "r²SCAN": -1.209, "PBEsol": -1.198, "LDA": -1.56, "one-shot HSE06": -1.05}], "agreement": {"margin": 0.03, "all methods": {"on_each_member's_sign": {"agree": 5, "disagree": 0}, "on_each_pair's_order": {"agree": 10, "disagree": 0}}, "r²SCAN against r²SCAN+rVV10": {"on_each_member's_sign": {"agree": 5, "disagree": 0}, "on_each_pair's_order": {"agree": 10, "disagree": 0}, "mean_difference": 0.132, "mean_absolute_difference_in_changes_between_members_as_percent_of_their_mean_size": 3.6}, "PBEsol against r²SCAN+rVV10": {"on_each_member's_sign": {"agree": 5, "disagree": 0}, "on_each_pair's_order": {"agree": 10, "disagree": 0}, "mean_difference": 0.217, "mean_absolute_difference_as_percent_of_the_mean_size": 12.2, "mean_absolute_difference_in_changes_between_members_as_percent_of_their_mean_size": 14.9}, "LDA against r²SCAN+rVV10": {"on_each_member's_sign": {"agree": 5, "disagree": 0}, "on_each_pair's_order": {"agree": 10, "disagree": 0}, "mean_difference": -0.131, "mean_absolute_difference_in_changes_between_members_as_percent_of_their_mean_size": 22.5}, "one-shot HSE06 against r²SCAN+rVV10": {"on_each_member's_sign": {"agree": 5, "disagree": 0}, "on_each_pair's_order": {"agree": 10, "disagree": 0}, "mean_difference": 0.283, "mean_absolute_difference_as_percent_of_the_mean_size": 16.0, "mean_absolute_difference_in_changes_between_members_as_percent_of_their_mean_size": 12.1}}}, {"quantity": "the mean surface energy of its two faces, against free HF at 0 K, in J/m²", "methods_and_checks": ["Single points, in VASP unless another code is named, on r²SCAN+rVV10 structures that the learned potential PET-MAD searched, at 0 K with static nuclei. One-shot HSE06 is HSE06's energy and levels on r²SCAN+rVV10's orbitals, without self-consistency. It hasn't been checked against measurements. A search with twice the effort, from another seed, found a lower form, by over 0.02 J/m², in 3 of 34 films with an ending or moved ions that keep their phase. The largest gain was 0.09 J/m², or 8% of their mean surface energy. The records give the forms so found, but a film with no such start may have missed as much."], "members": [{"member": "1 × (HF taken up) on each face", "r²SCAN+rVV10": 0.715, "r²SCAN": 0.51, "PBEsol": 0.472, "LDA": 0.555, "one-shot HSE06": 0.428, "HSE06": 0.424}, {"member": "3 × (HF taken up) on each face", "r²SCAN+rVV10": -0.967, "r²SCAN": -1.071, "PBEsol": -0.984, "LDA": -1.2, "one-shot HSE06": -0.965}], "agreement": {"margin": 0.02, "all methods": {"on_each_member's_sign": {"agree": 2, "disagree": 0}, "on_each_pair's_order": {"agree": 1, "disagree": 0}}, "r²SCAN against r²SCAN+rVV10": {"on_each_member's_sign": {"agree": 2, "disagree": 0}, "on_each_pair's_order": {"agree": 1, "disagree": 0}, "mean_difference": -0.154, "mean_absolute_difference_as_percent_of_the_mean_size": 18.4, "mean_absolute_difference_in_changes_between_members_as_percent_of_their_mean_size": 6.0}, "PBEsol against r²SCAN+rVV10": {"on_each_member's_sign": {"agree": 2, "disagree": 0}, "on_each_pair's_order": {"agree": 1, "disagree": 0}, "mean_difference": -0.13, "mean_absolute_difference_as_percent_of_the_mean_size": 15.5, "mean_absolute_difference_in_changes_between_members_as_percent_of_their_mean_size": 13.4}, "LDA against r²SCAN+rVV10": {"on_each_member's_sign": {"agree": 2, "disagree": 0}, "on_each_pair's_order": {"agree": 1, "disagree": 0}, "mean_difference": -0.196, "mean_absolute_difference_as_percent_of_the_mean_size": 23.4, "mean_absolute_difference_in_changes_between_members_as_percent_of_their_mean_size": 4.3}, "one-shot HSE06 against r²SCAN+rVV10": {"on_each_member's_sign": {"agree": 2, "disagree": 0}, "on_each_pair's_order": {"agree": 1, "disagree": 0}, "mean_difference": -0.142, "mean_absolute_difference_as_percent_of_the_mean_size": 17.2, "mean_absolute_difference_in_changes_between_members_as_percent_of_their_mean_size": 17.2}}}, {"quantity": "the film's energy over the compound's usual crystal, against free HF at 0 K, in meV per cation", "methods_and_checks": ["Single points, in VASP unless another code is named, on r²SCAN+rVV10 structures that the learned potential PET-MAD searched, at 0 K with static nuclei. One-shot HSE06 is HSE06's energy and levels on r²SCAN+rVV10's orbitals, without self-consistency. It hasn't been checked against measurements. A search with twice the effort, from another seed, found a lower form, by over 0.02 J/m², in 3 of 34 films with an ending or moved ions that keep their phase. The largest gain was 0.09 J/m², or 8% of their mean surface energy. The records give the forms so found, but a film with no such start may have missed as much."], "members": [{"member": "1 × (HF taken up) on each face", "r²SCAN+rVV10": 244.6, "r²SCAN": 201.9, "PBEsol": 191.5, "LDA": 203.2, "one-shot HSE06": 189.6, "HSE06": 188.8}, {"member": "3 × (HF taken up) on each face", "r²SCAN+rVV10": -238.3, "r²SCAN": -252.2, "PBEsol": -226.7, "LDA": -300.7, "one-shot HSE06": -210.3}], "agreement": {"margin": 3.0, "all methods": {"on_each_member's_sign": {"agree": 2, "disagree": 0}, "on_each_pair's_order": {"agree": 1, "disagree": 0}}, "r²SCAN against r²SCAN+rVV10": {"on_each_member's_sign": {"agree": 2, "disagree": 0}, "on_each_pair's_order": {"agree": 1, "disagree": 0}, "mean_difference": -28.3, "mean_absolute_difference_as_percent_of_the_mean_size": 11.7, "mean_absolute_difference_in_changes_between_members_as_percent_of_their_mean_size": 6.0}, "PBEsol against r²SCAN+rVV10": {"on_each_member's_sign": {"agree": 2, "disagree": 0}, "on_each_pair's_order": {"agree": 1, "disagree": 0}, "mean_difference": -20.7, "mean_absolute_difference_as_percent_of_the_mean_size": 13.4, "mean_absolute_difference_in_changes_between_members_as_percent_of_their_mean_size": 13.4}, "LDA against r²SCAN+rVV10": {"on_each_member's_sign": {"agree": 2, "disagree": 0}, "on_each_pair's_order": {"agree": 1, "disagree": 0}, "mean_difference": -51.9, "mean_absolute_difference_as_percent_of_the_mean_size": 21.5, "mean_absolute_difference_in_changes_between_members_as_percent_of_their_mean_size": 4.3}, "one-shot HSE06 against r²SCAN+rVV10": {"on_each_member's_sign": {"agree": 2, "disagree": 0}, "on_each_pair's_order": {"agree": 1, "disagree": 0}, "mean_difference": -13.5, "mean_absolute_difference_as_percent_of_the_mean_size": 17.2, "mean_absolute_difference_in_changes_between_members_as_percent_of_their_mean_size": 17.2}}}, {"quantity": "the energy of the change from the bare film, against free HF at 0 K, in eV for each (HF taken up)", "methods_and_checks": ["Single points, in VASP unless another code is named, on r²SCAN+rVV10 structures that the learned potential PET-MAD searched, at 0 K with static nuclei. One-shot HSE06 is HSE06's energy and levels on r²SCAN+rVV10's orbitals, without self-consistency. It hasn't been checked against measurements. A search with twice the effort, from another seed, found a lower form, by over 0.02 J/m², in 3 of 34 films with an ending or moved ions that keep their phase. The largest gain was 0.09 J/m², or 8% of their mean surface energy. The records give the forms so found, but a film with no such start may have missed as much."], "members": [{"member": "1 × (HF taken up) on each face", "r²SCAN+rVV10": -2.868, "r²SCAN": -2.785, "PBEsol": -2.57, "LDA": -2.824, "one-shot HSE06": -2.676, "HSE06": -2.678}, {"member": "3 × (HF taken up) on each face", "r²SCAN+rVV10": -2.244, "r²SCAN": -2.139, "PBEsol": -1.972, "LDA": -2.285, "one-shot HSE06": -1.958}], "agreement": {"margin": 0.03, "all methods": {"on_each_member's_sign": {"agree": 2, "disagree": 0}, "on_each_pair's_order": {"agree": 1, "disagree": 0}}, "r²SCAN against r²SCAN+rVV10": {"on_each_member's_sign": {"agree": 2, "disagree": 0}, "on_each_pair's_order": {"agree": 1, "disagree": 0}, "mean_difference": 0.094, "mean_absolute_difference_as_percent_of_the_mean_size": 3.7, "mean_absolute_difference_in_changes_between_members_as_percent_of_their_mean_size": 3.5}, "PBEsol against r²SCAN+rVV10": {"on_each_member's_sign": {"agree": 2, "disagree": 0}, "on_each_pair's_order": {"agree": 1, "disagree": 0}, "mean_difference": 0.285, "mean_absolute_difference_as_percent_of_the_mean_size": 11.2, "mean_absolute_difference_in_changes_between_members_as_percent_of_their_mean_size": 4.2}, "LDA against r²SCAN+rVV10": {"on_each_member's_sign": {"agree": 2, "disagree": 0}, "on_each_pair's_order": {"agree": 1, "disagree": 0}, "mean_difference": 0.0015, "mean_absolute_difference_as_percent_of_the_mean_size": 1.7, "mean_absolute_difference_in_changes_between_members_as_percent_of_their_mean_size": 13.6}, "one-shot HSE06 against r²SCAN+rVV10": {"on_each_member's_sign": {"agree": 2, "disagree": 0}, "on_each_pair's_order": {"agree": 1, "disagree": 0}, "mean_difference": 0.239, "mean_absolute_difference_as_percent_of_the_mean_size": 9.4, "mean_absolute_difference_in_changes_between_members_as_percent_of_their_mean_size": 15.1}}}, {"quantity": "the mean surface energy of its two faces, against free HCl at 0 K, in J/m²", "methods_and_checks": ["Single points, in VASP unless another code is named, on r²SCAN+rVV10 structures that the learned potential PET-MAD searched, at 0 K with static nuclei. One-shot HSE06 is HSE06's energy and levels on r²SCAN+rVV10's orbitals, without self-consistency. It hasn't been checked against measurements. A search with twice the effort, from another seed, found a lower form, by over 0.02 J/m², in 3 of 34 films with an ending or moved ions that keep their phase. The largest gain was 0.09 J/m², or 8% of their mean surface energy. The records give the forms so found, but a film with no such start may have missed as much."], "members": [{"member": "1 × (HCl taken up) on each face", "r²SCAN+rVV10": 0.751, "r²SCAN": 0.575, "PBEsol": 0.533, "LDA": 0.614, "one-shot HSE06": 0.482}, {"member": "3 × (HCl taken up) on each face", "r²SCAN+rVV10": -0.331, "r²SCAN": -0.31, "PBEsol": -0.382, "LDA": -0.664, "one-shot HSE06": -0.243}], "agreement": {"margin": 0.02, "all methods": {"on_each_member's_sign": {"agree": 2, "disagree": 0}, "on_each_pair's_order": {"agree": 1, "disagree": 0}}, "r²SCAN against r²SCAN+rVV10": {"on_each_member's_sign": {"agree": 2, "disagree": 0}, "on_each_pair's_order": {"agree": 1, "disagree": 0}, "mean_difference": -0.0775, "mean_absolute_difference_as_percent_of_the_mean_size": 18.2, "mean_absolute_difference_in_changes_between_members_as_percent_of_their_mean_size": 18.2}, "PBEsol against r²SCAN+rVV10": {"on_each_member's_sign": {"agree": 2, "disagree": 0}, "on_each_pair's_order": {"agree": 1, "disagree": 0}, "mean_difference": -0.134, "mean_absolute_difference_as_percent_of_the_mean_size": 24.9, "mean_absolute_difference_in_changes_between_members_as_percent_of_their_mean_size": 15.4}, "LDA against r²SCAN+rVV10": {"on_each_member's_sign": {"agree": 2, "disagree": 0}, "on_each_pair's_order": {"agree": 1, "disagree": 0}, "mean_difference": -0.235, "mean_absolute_difference_as_percent_of_the_mean_size": 43.4, "mean_absolute_difference_in_changes_between_members_as_percent_of_their_mean_size": 18.1}, "one-shot HSE06 against r²SCAN+rVV10": {"on_each_member's_sign": {"agree": 2, "disagree": 0}, "on_each_pair's_order": {"agree": 1, "disagree": 0}, "mean_difference": -0.0905, "mean_absolute_difference_as_percent_of_the_mean_size": 33.0, "mean_absolute_difference_in_changes_between_members_as_percent_of_their_mean_size": 33.0}}}, {"quantity": "the film's energy over the compound's usual crystal, against free HCl at 0 K, in meV per cation", "methods_and_checks": ["Single points, in VASP unless another code is named, on r²SCAN+rVV10 structures that the learned potential PET-MAD searched, at 0 K with static nuclei. One-shot HSE06 is HSE06's energy and levels on r²SCAN+rVV10's orbitals, without self-consistency. It hasn't been checked against measurements. A search with twice the effort, from another seed, found a lower form, by over 0.02 J/m², in 3 of 34 films with an ending or moved ions that keep their phase. The largest gain was 0.09 J/m², or 8% of their mean surface energy. The records give the forms so found, but a film with no such start may have missed as much."], "members": [{"member": "1 × (HCl taken up) on each face", "r²SCAN+rVV10": 255.1, "r²SCAN": 220.6, "PBEsol": 208.8, "LDA": 220.1, "one-shot HSE06": 205.1}, {"member": "3 × (HCl taken up) on each face", "r²SCAN+rVV10": -55.7, "r²SCAN": -33.6, "PBEsol": -54.0, "LDA": -146.8, "one-shot HSE06": -3.1}], "agreement": {"margin": 3.0, "all methods": {"on_each_member's_sign": {"agree": 2, "disagree": 0}, "on_each_pair's_order": {"agree": 1, "disagree": 0}}, "r²SCAN against r²SCAN+rVV10": {"on_each_member's_sign": {"agree": 2, "disagree": 0}, "on_each_pair's_order": {"agree": 1, "disagree": 0}, "mean_difference": -6.2, "mean_absolute_difference_as_percent_of_the_mean_size": 18.2, "mean_absolute_difference_in_changes_between_members_as_percent_of_their_mean_size": 18.2}, "PBEsol against r²SCAN+rVV10": {"on_each_member's_sign": {"agree": 2, "disagree": 0}, "on_each_pair's_order": {"agree": 1, "disagree": 0}, "mean_difference": -22.3, "mean_absolute_difference_as_percent_of_the_mean_size": 15.4, "mean_absolute_difference_in_changes_between_members_as_percent_of_their_mean_size": 15.4}, "LDA against r²SCAN+rVV10": {"on_each_member's_sign": {"agree": 2, "disagree": 0}, "on_each_pair's_order": {"agree": 1, "disagree": 0}, "mean_difference": -63.1, "mean_absolute_difference_as_percent_of_the_mean_size": 40.6, "mean_absolute_difference_in_changes_between_members_as_percent_of_their_mean_size": 18.1}, "one-shot HSE06 against r²SCAN+rVV10": {"on_each_member's_sign": {"agree": 2, "disagree": 0}, "on_each_pair's_order": {"agree": 1, "disagree": 0}, "mean_difference": 1.3, "mean_absolute_difference_as_percent_of_the_mean_size": 33.0, "mean_absolute_difference_in_changes_between_members_as_percent_of_their_mean_size": 33.0}}}, {"quantity": "the energy of the change from the bare film, against free HCl at 0 K, in eV for each (HCl taken up)", "methods_and_checks": ["Single points, in VASP unless another code is named, on r²SCAN+rVV10 structures that the learned potential PET-MAD searched, at 0 K with static nuclei. One-shot HSE06 is HSE06's energy and levels on r²SCAN+rVV10's orbitals, without self-consistency. It hasn't been checked against measurements. A search with twice the effort, from another seed, found a lower form, by over 0.02 J/m², in 3 of 34 films with an ending or moved ions that keep their phase. The largest gain was 0.09 J/m², or 8% of their mean surface energy. The records give the forms so found, but a film with no such start may have missed as much."], "members": [{"member": "1 × (HCl taken up) on each face", "r²SCAN+rVV10": -2.783, "r²SCAN": -2.636, "PBEsol": -2.432, "LDA": -2.689, "one-shot HSE06": -2.552}, {"member": "3 × (HCl taken up) on each face", "r²SCAN+rVV10": -1.757, "r²SCAN": -1.556, "PBEsol": -1.511, "LDA": -1.875, "one-shot HSE06": -1.406}], "agreement": {"margin": 0.03, "all methods": {"on_each_member's_sign": {"agree": 2, "disagree": 0}, "on_each_pair's_order": {"agree": 1, "disagree": 0}}, "r²SCAN against r²SCAN+rVV10": {"on_each_member's_sign": {"agree": 2, "disagree": 0}, "on_each_pair's_order": {"agree": 1, "disagree": 0}, "mean_difference": 0.174, "mean_absolute_difference_as_percent_of_the_mean_size": 7.7, "mean_absolute_difference_in_changes_between_members_as_percent_of_their_mean_size": 5.3}, "PBEsol against r²SCAN+rVV10": {"on_each_member's_sign": {"agree": 2, "disagree": 0}, "on_each_pair's_order": {"agree": 1, "disagree": 0}, "mean_difference": 0.298, "mean_absolute_difference_as_percent_of_the_mean_size": 13.1, "mean_absolute_difference_in_changes_between_members_as_percent_of_their_mean_size": 10.2}, "LDA against r²SCAN+rVV10": {"on_each_member's_sign": {"agree": 2, "disagree": 0}, "on_each_pair's_order": {"agree": 1, "disagree": 0}, "mean_difference": -0.012, "mean_absolute_difference_as_percent_of_the_mean_size": 4.7, "mean_absolute_difference_in_changes_between_members_as_percent_of_their_mean_size": 20.7}, "one-shot HSE06 against r²SCAN+rVV10": {"on_each_member's_sign": {"agree": 2, "disagree": 0}, "on_each_pair's_order": {"agree": 1, "disagree": 0}, "mean_difference": 0.291, "mean_absolute_difference_as_percent_of_the_mean_size": 12.8, "mean_absolute_difference_in_changes_between_members_as_percent_of_their_mean_size": 11.7}}}, {"quantity": "the mean surface energy of its two faces, against free NH3 at 0 K, in J/m²", "methods_and_checks": ["Single points, in VASP unless another code is named, on r²SCAN+rVV10 structures that the learned potential PET-MAD searched, at 0 K with static nuclei. One-shot HSE06 is HSE06's energy and levels on r²SCAN+rVV10's orbitals, without self-consistency. r²SCAN+rVV10's adsorption energies of water, with no vibrations, against 10 heats measured on oxides' powders: 39% off on average (our mark is 25%), and 10 are too large in size; the changes between them are 59% off (mark 50%), and 26 of 33 go the right way. This missed our marks. r²SCAN+rVV10's adsorption energies of water and ammonia, with no vibrations, against 6 from thermal desorption off single faces of TiO2 and MgO: 24% off on average (our mark is 25%), and 5 are too large in size; the changes between them are 40% off (mark 50%), and 6 of 6 go the right way. This met our marks. r²SCAN+rVV10's surface energies with water, against 7 measured on powders: 62% off on average (our mark is 25%), and 0 are too large in size; the changes between them are 92% off (mark 50%), and 13 of 17 go the right way. This missed our marks. A search with twice the effort, from another seed, found a lower form, by over 0.02 J/m², in 3 of 34 films with an ending or moved ions that keep their phase. The largest gain was 0.09 J/m², or 8% of their mean surface energy. The records give the forms so found, but a film with no such start may have missed as much."], "members": [{"member": "1 × (NH3 taken up) on each face", "r²SCAN+rVV10": 1.252, "r²SCAN": 1.075, "PBEsol": 0.98, "LDA": 1.046, "one-shot HSE06": 0.97}, {"member": "3 × (NH3 taken up) on each face", "note": "Some of its molecules are on no cation, and its levels depend on how those are turned, so they aren't compared.", "r²SCAN+rVV10": 0.316, "r²SCAN": 0.283, "PBEsol": 0.187, "LDA": -0.031, "one-shot HSE06": 0.319}], "agreement": {"margin": 0.02, "all methods": {"on_each_member's_sign": {"agree": 1, "disagree": 1}, "on_each_pair's_order": {"agree": 1, "disagree": 0}}, "r²SCAN against r²SCAN+rVV10": {"on_each_member's_sign": {"agree": 2, "disagree": 0}, "on_each_pair's_order": {"agree": 1, "disagree": 0}, "mean_difference": -0.105, "mean_absolute_difference_as_percent_of_the_mean_size": 13.4, "mean_absolute_difference_in_changes_between_members_as_percent_of_their_mean_size": 15.4}, "PBEsol against r²SCAN+rVV10": {"on_each_member's_sign": {"agree": 2, "disagree": 0}, "on_each_pair's_order": {"agree": 1, "disagree": 0}, "mean_difference": -0.201, "mean_absolute_difference_as_percent_of_the_mean_size": 25.6, "mean_absolute_difference_in_changes_between_members_as_percent_of_their_mean_size": 15.3}, "LDA against r²SCAN+rVV10": {"on_each_member's_sign": {"agree": 1, "disagree": 1}, "on_each_pair's_order": {"agree": 1, "disagree": 0}, "mean_difference": -0.276, "mean_absolute_difference_as_percent_of_the_mean_size": 35.3, "mean_absolute_difference_in_changes_between_members_as_percent_of_their_mean_size": 15.1}, "one-shot HSE06 against r²SCAN+rVV10": {"on_each_member's_sign": {"agree": 2, "disagree": 0}, "on_each_pair's_order": {"agree": 1, "disagree": 0}, "mean_difference": -0.14, "mean_absolute_difference_as_percent_of_the_mean_size": 18.2, "mean_absolute_difference_in_changes_between_members_as_percent_of_their_mean_size": 30.4}}}, {"quantity": "the film's energy over the compound's usual crystal, against free NH3 at 0 K, in meV per cation", "methods_and_checks": ["Single points, in VASP unless another code is named, on r²SCAN+rVV10 structures that the learned potential PET-MAD searched, at 0 K with static nuclei. One-shot HSE06 is HSE06's energy and levels on r²SCAN+rVV10's orbitals, without self-consistency. r²SCAN+rVV10's adsorption energies of water, with no vibrations, against 10 heats measured on oxides' powders: 39% off on average (our mark is 25%), and 10 are too large in size; the changes between them are 59% off (mark 50%), and 26 of 33 go the right way. This missed our marks. r²SCAN+rVV10's adsorption energies of water and ammonia, with no vibrations, against 6 from thermal desorption off single faces of TiO2 and MgO: 24% off on average (our mark is 25%), and 5 are too large in size; the changes between them are 40% off (mark 50%), and 6 of 6 go the right way. This met our marks. r²SCAN+rVV10's surface energies with water, against 7 measured on powders: 62% off on average (our mark is 25%), and 0 are too large in size; the changes between them are 92% off (mark 50%), and 13 of 17 go the right way. This missed our marks. A search with twice the effort, from another seed, found a lower form, by over 0.02 J/m², in 3 of 34 films with an ending or moved ions that keep their phase. The largest gain was 0.09 J/m², or 8% of their mean surface energy. The records give the forms so found, but a film with no such start may have missed as much."], "members": [{"member": "1 × (NH3 taken up) on each face", "r²SCAN+rVV10": 399.0, "r²SCAN": 364.0, "PBEsol": 337.3, "LDA": 344.3, "one-shot HSE06": 345.4}, {"member": "3 × (NH3 taken up) on each face", "note": "Some of its molecules are on no cation, and its levels depend on how those are turned, so they aren't compared.", "r²SCAN+rVV10": 130.2, "r²SCAN": 136.6, "PBEsol": 109.6, "LDA": 34.9, "one-shot HSE06": 158.4}], "agreement": {"margin": 3.0, "all methods": {"on_each_member's_sign": {"agree": 2, "disagree": 0}, "on_each_pair's_order": {"agree": 1, "disagree": 0}}, "r²SCAN against r²SCAN+rVV10": {"on_each_member's_sign": {"agree": 2, "disagree": 0}, "on_each_pair's_order": {"agree": 1, "disagree": 0}, "mean_difference": -14.3, "mean_absolute_difference_as_percent_of_the_mean_size": 7.8, "mean_absolute_difference_in_changes_between_members_as_percent_of_their_mean_size": 15.4}, "PBEsol against r²SCAN+rVV10": {"on_each_member's_sign": {"agree": 2, "disagree": 0}, "on_each_pair's_order": {"agree": 1, "disagree": 0}, "mean_difference": -41.1, "mean_absolute_difference_as_percent_of_the_mean_size": 15.6, "mean_absolute_difference_in_changes_between_members_as_percent_of_their_mean_size": 15.3}, "LDA against r²SCAN+rVV10": {"on_each_member's_sign": {"agree": 2, "disagree": 0}, "on_each_pair's_order": {"agree": 1, "disagree": 0}, "mean_difference": -75.0, "mean_absolute_difference_as_percent_of_the_mean_size": 28.3, "mean_absolute_difference_in_changes_between_members_as_percent_of_their_mean_size": 15.1}, "one-shot HSE06 against r²SCAN+rVV10": {"on_each_member's_sign": {"agree": 2, "disagree": 0}, "on_each_pair's_order": {"agree": 1, "disagree": 0}, "mean_difference": -12.7, "mean_absolute_difference_as_percent_of_the_mean_size": 15.5, "mean_absolute_difference_in_changes_between_members_as_percent_of_their_mean_size": 30.4}}}, {"quantity": "the energy of the change from the bare film, against free NH3 at 0 K, in eV for each (NH3 taken up)", "methods_and_checks": ["Single points, in VASP unless another code is named, on r²SCAN+rVV10 structures that the learned potential PET-MAD searched, at 0 K with static nuclei. One-shot HSE06 is HSE06's energy and levels on r²SCAN+rVV10's orbitals, without self-consistency. r²SCAN+rVV10's adsorption energies of water, with no vibrations, against 10 heats measured on oxides' powders: 39% off on average (our mark is 25%), and 10 are too large in size; the changes between them are 59% off (mark 50%), and 26 of 33 go the right way. This missed our marks. r²SCAN+rVV10's adsorption energies of water and ammonia, with no vibrations, against 6 from thermal desorption off single faces of TiO2 and MgO: 24% off on average (our mark is 25%), and 5 are too large in size; the changes between them are 40% off (mark 50%), and 6 of 6 go the right way. This met our marks. r²SCAN+rVV10's surface energies with water, against 7 measured on powders: 62% off on average (our mark is 25%), and 0 are too large in size; the changes between them are 92% off (mark 50%), and 13 of 17 go the right way. This missed our marks. A search with twice the effort, from another seed, found a lower form, by over 0.02 J/m², in 3 of 34 films with an ending or moved ions that keep their phase. The largest gain was 0.09 J/m², or 8% of their mean surface energy. The records give the forms so found, but a film with no such start may have missed as much."], "members": [{"member": "1 × (NH3 taken up) on each face", "r²SCAN+rVV10": -1.632, "r²SCAN": -1.488, "PBEsol": -1.404, "LDA": -1.696, "one-shot HSE06": -1.429}, {"member": "3 × (NH3 taken up) on each face", "note": "Some of its molecules are on no cation, and its levels depend on how those are turned, so they aren't compared.", "r²SCAN+rVV10": -1.261, "r²SCAN": -1.103, "PBEsol": -1.075, "LDA": -1.39, "one-shot HSE06": -0.975}], "agreement": {"margin": 0.03, "all methods": {"on_each_member's_sign": {"agree": 2, "disagree": 0}, "on_each_pair's_order": {"agree": 1, "disagree": 0}}, "r²SCAN against r²SCAN+rVV10": {"on_each_member's_sign": {"agree": 2, "disagree": 0}, "on_each_pair's_order": {"agree": 1, "disagree": 0}, "mean_difference": 0.151, "mean_absolute_difference_as_percent_of_the_mean_size": 10.4, "mean_absolute_difference_in_changes_between_members_as_percent_of_their_mean_size": 3.8}, "PBEsol against r²SCAN+rVV10": {"on_each_member's_sign": {"agree": 2, "disagree": 0}, "on_each_pair's_order": {"agree": 1, "disagree": 0}, "mean_difference": 0.207, "mean_absolute_difference_as_percent_of_the_mean_size": 14.3, "mean_absolute_difference_in_changes_between_members_as_percent_of_their_mean_size": 11.3}, "LDA against r²SCAN+rVV10": {"on_each_member's_sign": {"agree": 2, "disagree": 0}, "on_each_pair's_order": {"agree": 1, "disagree": 0}, "mean_difference": -0.0965, "mean_absolute_difference_as_percent_of_the_mean_size": 6.7, "mean_absolute_difference_in_changes_between_members_as_percent_of_their_mean_size": 17.5}, "one-shot HSE06 against r²SCAN+rVV10": {"on_each_member's_sign": {"agree": 2, "disagree": 0}, "on_each_pair's_order": {"agree": 1, "disagree": 0}, "mean_difference": 0.244, "mean_absolute_difference_as_percent_of_the_mean_size": 16.9, "mean_absolute_difference_in_changes_between_members_as_percent_of_their_mean_size": 22.4}}}, {"quantity": "the mean surface energy of its two faces, against free HF and H2O at 0 K, in J/m²", "methods_and_checks": ["Single points, in VASP unless another code is named, on r²SCAN+rVV10 structures that the learned potential PET-MAD searched, at 0 K with static nuclei. One-shot HSE06 is HSE06's energy and levels on r²SCAN+rVV10's orbitals, without self-consistency. It hasn't been checked against measurements. A search with twice the effort, from another seed, found a lower form, by over 0.02 J/m², in 3 of 34 films with an ending or moved ions that keep their phase. The largest gain was 0.09 J/m², or 8% of their mean surface energy. The records give the forms so found, but a film with no such start may have missed as much."], "members": [{"member": "1 × (O replaced by 2 F) on each face", "r²SCAN+rVV10": 0.563, "r²SCAN": 0.336, "PBEsol": 0.335, "LDA": 0.458, "one-shot HSE06": 0.258, "HSE06": 0.254}, {"member": "2 × (O replaced by 2 F) on each face", "r²SCAN+rVV10": -0.347, "r²SCAN": -0.55, "PBEsol": -0.439, "LDA": -0.411, "one-shot HSE06": -0.537}, {"member": "3 × (O replaced by 2 F) on each face", "note": "It lies on another cut of the crystal than the one that breaks the fewest bonds, on which it ended higher or left its phase. Its cut leaves part of a rumpled layer on each face, so each of its layers here joins parts of two. Like films may lie on either cut, and a difference between them can be mainly due to that. The bare film that its change counts from lies on another cut of the crystal, so that change includes rearranging the film from one cut to the other. Its cut leaves two unlike faces.", "r²SCAN+rVV10": -1.011, "r²SCAN": -1.184, "PBEsol": -0.977, "LDA": -1.09, "one-shot HSE06": -1.06}], "agreement": {"margin": 0.02, "all methods": {"on_each_member's_sign": {"agree": 3, "disagree": 0}, "on_each_pair's_order": {"agree": 3, "disagree": 0}}, "r²SCAN against r²SCAN+rVV10": {"on_each_member's_sign": {"agree": 3, "disagree": 0}, "on_each_pair's_order": {"agree": 3, "disagree": 0}, "mean_difference": -0.201, "mean_absolute_difference_as_percent_of_the_mean_size": 31.4, "mean_absolute_difference_in_changes_between_members_as_percent_of_their_mean_size": 3.4}, "PBEsol against r²SCAN+rVV10": {"on_each_member's_sign": {"agree": 3, "disagree": 0}, "on_each_pair's_order": {"agree": 3, "disagree": 0}, "mean_difference": -0.0953, "mean_absolute_difference_as_percent_of_the_mean_size": 18.4, "mean_absolute_difference_in_changes_between_members_as_percent_of_their_mean_size": 16.6}, "LDA against r²SCAN+rVV10": {"on_each_member's_sign": {"agree": 3, "disagree": 0}, "on_each_pair's_order": {"agree": 3, "disagree": 0}, "mean_difference": -0.0827, "mean_absolute_difference_as_percent_of_the_mean_size": 12.9, "mean_absolute_difference_in_changes_between_members_as_percent_of_their_mean_size": 2.6}, "one-shot HSE06 against r²SCAN+rVV10": {"on_each_member's_sign": {"agree": 3, "disagree": 0}, "on_each_pair's_order": {"agree": 3, "disagree": 0}, "mean_difference": -0.181, "mean_absolute_difference_as_percent_of_the_mean_size": 28.3, "mean_absolute_difference_in_changes_between_members_as_percent_of_their_mean_size": 16.3}}}, {"quantity": "the film's energy over the compound's usual crystal, against free HF and H2O at 0 K, in meV per cation", "methods_and_checks": ["Single points, in VASP unless another code is named, on r²SCAN+rVV10 structures that the learned potential PET-MAD searched, at 0 K with static nuclei. One-shot HSE06 is HSE06's energy and levels on r²SCAN+rVV10's orbitals, without self-consistency. It hasn't been checked against measurements. A search with twice the effort, from another seed, found a lower form, by over 0.02 J/m², in 3 of 34 films with an ending or moved ions that keep their phase. The largest gain was 0.09 J/m², or 8% of their mean surface energy. The records give the forms so found, but a film with no such start may have missed as much."], "members": [{"member": "1 × (O replaced by 2 F) on each face", "r²SCAN+rVV10": 201.0, "r²SCAN": 151.8, "PBEsol": 152.0, "LDA": 175.4, "one-shot HSE06": 140.9, "HSE06": 140.1}, {"member": "2 × (O replaced by 2 F) on each face", "r²SCAN+rVV10": -60.2, "r²SCAN": -102.6, "PBEsol": -70.3, "LDA": -74.1, "one-shot HSE06": -87.5}, {"member": "3 × (O replaced by 2 F) on each face", "note": "It lies on another cut of the crystal than the one that breaks the fewest bonds, on which it ended higher or left its phase. Its cut leaves part of a rumpled layer on each face, so each of its layers here joins parts of two. Like films may lie on either cut, and a difference between them can be mainly due to that. The bare film that its change counts from lies on another cut of the crystal, so that change includes rearranging the film from one cut to the other. Its cut leaves two unlike faces.", "r²SCAN+rVV10": -251.0, "r²SCAN": -284.7, "PBEsol": -224.9, "LDA": -269.1, "one-shot HSE06": -237.7}], "agreement": {"margin": 3.0, "all methods": {"on_each_member's_sign": {"agree": 3, "disagree": 0}, "on_each_pair's_order": {"agree": 3, "disagree": 0}}, "r²SCAN against r²SCAN+rVV10": {"on_each_member's_sign": {"agree": 3, "disagree": 0}, "on_each_pair's_order": {"agree": 3, "disagree": 0}, "mean_difference": -41.8, "mean_absolute_difference_as_percent_of_the_mean_size": 24.5, "mean_absolute_difference_in_changes_between_members_as_percent_of_their_mean_size": 3.4}, "PBEsol against r²SCAN+rVV10": {"on_each_member's_sign": {"agree": 3, "disagree": 0}, "on_each_pair's_order": {"agree": 3, "disagree": 0}, "mean_difference": -11.0, "mean_absolute_difference_as_percent_of_the_mean_size": 16.6, "mean_absolute_difference_in_changes_between_members_as_percent_of_their_mean_size": 16.6}, "LDA against r²SCAN+rVV10": {"on_each_member's_sign": {"agree": 3, "disagree": 0}, "on_each_pair's_order": {"agree": 3, "disagree": 0}, "mean_difference": -19.2, "mean_absolute_difference_as_percent_of_the_mean_size": 11.2, "mean_absolute_difference_in_changes_between_members_as_percent_of_their_mean_size": 2.6}, "one-shot HSE06 against r²SCAN+rVV10": {"on_each_member's_sign": {"agree": 3, "disagree": 0}, "on_each_pair's_order": {"agree": 3, "disagree": 0}, "mean_difference": -24.7, "mean_absolute_difference_as_percent_of_the_mean_size": 19.7, "mean_absolute_difference_in_changes_between_members_as_percent_of_their_mean_size": 16.2}}}, {"quantity": "the energy of the change from the bare film, against free HF and H2O at 0 K, in eV for each (O replaced by 2 F)", "methods_and_checks": ["Single points, in VASP unless another code is named, on r²SCAN+rVV10 structures that the learned potential PET-MAD searched, at 0 K with static nuclei. One-shot HSE06 is HSE06's energy and levels on r²SCAN+rVV10's orbitals, without self-consistency. It hasn't been checked against measurements. A search with twice the effort, from another seed, found a lower form, by over 0.02 J/m², in 3 of 34 films with an ending or moved ions that keep their phase. The largest gain was 0.09 J/m², or 8% of their mean surface energy. The records give the forms so found, but a film with no such start may have missed as much."], "members": [{"member": "1 × (O replaced by 2 F) on each face", "r²SCAN+rVV10": -3.217, "r²SCAN": -3.186, "PBEsol": -2.886, "LDA": -3.047, "one-shot HSE06": -3.065, "HSE06": -3.068}, {"member": "2 × (O replaced by 2 F) on each face", "r²SCAN+rVV10": -2.653, "r²SCAN": -2.61, "PBEsol": -2.332, "LDA": -2.522, "one-shot HSE06": -2.446}, {"member": "3 × (O replaced by 2 F) on each face", "note": "It lies on another cut of the crystal than the one that breaks the fewest bonds, on which it ended higher or left its phase. Its cut leaves part of a rumpled layer on each face, so each of its layers here joins parts of two. Like films may lie on either cut, and a difference between them can be mainly due to that. The bare film that its change counts from lies on another cut of the crystal, so that change includes rearranging the film from one cut to the other. Its cut leaves two unlike faces.", "r²SCAN+rVV10": -2.278, "r²SCAN": -2.226, "PBEsol": -1.967, "LDA": -2.201, "one-shot HSE06": -2.031}], "agreement": {"margin": 0.03, "all methods": {"on_each_member's_sign": {"agree": 3, "disagree": 0}, "on_each_pair's_order": {"agree": 3, "disagree": 0}}, "r²SCAN against r²SCAN+rVV10": {"on_each_member's_sign": {"agree": 3, "disagree": 0}, "on_each_pair's_order": {"agree": 3, "disagree": 0}, "mean_difference": 0.042, "mean_absolute_difference_as_percent_of_the_mean_size": 1.5, "mean_absolute_difference_in_changes_between_members_as_percent_of_their_mean_size": 2.2}, "PBEsol against r²SCAN+rVV10": {"on_each_member's_sign": {"agree": 3, "disagree": 0}, "on_each_pair's_order": {"agree": 3, "disagree": 0}, "mean_difference": 0.321, "mean_absolute_difference_as_percent_of_the_mean_size": 11.8, "mean_absolute_difference_in_changes_between_members_as_percent_of_their_mean_size": 2.1}, "LDA against r²SCAN+rVV10": {"on_each_member's_sign": {"agree": 3, "disagree": 0}, "on_each_pair's_order": {"agree": 3, "disagree": 0}, "mean_difference": 0.126, "mean_absolute_difference_as_percent_of_the_mean_size": 4.6, "mean_absolute_difference_in_changes_between_members_as_percent_of_their_mean_size": 9.9}, "one-shot HSE06 against r²SCAN+rVV10": {"on_each_member's_sign": {"agree": 3, "disagree": 0}, "on_each_pair's_order": {"agree": 3, "disagree": 0}, "mean_difference": 0.202, "mean_absolute_difference_in_changes_between_members_as_percent_of_their_mean_size": 10.1}}}, {"quantity": "the mean surface energy of its two faces, against free NH3 and H2O at 0 K, in J/m²", "methods_and_checks": ["Single points, in VASP unless another code is named, on r²SCAN+rVV10 structures that the learned potential PET-MAD searched, at 0 K with static nuclei. One-shot HSE06 is HSE06's energy and levels on r²SCAN+rVV10's orbitals, without self-consistency. It hasn't been checked against measurements. A search with twice the effort, from another seed, found a lower form, by over 0.02 J/m², in 3 of 34 films with an ending or moved ions that keep their phase. The largest gain was 0.09 J/m², or 8% of their mean surface energy. The records give the forms so found, but a film with no such start may have missed as much."], "members": [{"member": "1 × (O replaced by NH) on each face", "r²SCAN+rVV10": 2.465, "r²SCAN": 2.24, "PBEsol": 2.058, "LDA": 2.243, "one-shot HSE06": 2.07, "HSE06": 2.067}, {"member": "3 × (O replaced by NH) on each face", "r²SCAN+rVV10": 3.265, "r²SCAN": 3.052, "PBEsol": 2.786, "LDA": 3.03, "one-shot HSE06": 2.804, "HSE06": 2.8}, {"member": "1 × (3 O replaced by 2 N) on each face", "r²SCAN+rVV10": 3.973, "r²SCAN": 3.683, "PBEsol": 3.365, "LDA": 3.757, "one-shot HSE06": 3.36, "HSE06": 3.356}], "agreement": {"margin": 0.02, "all methods": {"on_each_member's_sign": {"agree": 3, "disagree": 0}, "on_each_pair's_order": {"agree": 3, "disagree": 0}}, "r²SCAN against r²SCAN+rVV10": {"on_each_member's_sign": {"agree": 3, "disagree": 0}, "on_each_pair's_order": {"agree": 3, "disagree": 0}, "mean_difference": -0.243, "mean_absolute_difference_as_percent_of_the_mean_size": 7.5, "mean_absolute_difference_in_changes_between_members_as_percent_of_their_mean_size": 5.1}, "PBEsol against r²SCAN+rVV10": {"on_each_member's_sign": {"agree": 3, "disagree": 0}, "on_each_pair's_order": {"agree": 3, "disagree": 0}, "mean_difference": -0.498, "mean_absolute_difference_as_percent_of_the_mean_size": 15.4, "mean_absolute_difference_in_changes_between_members_as_percent_of_their_mean_size": 13.3}, "LDA against r²SCAN+rVV10": {"on_each_member's_sign": {"agree": 3, "disagree": 0}, "on_each_pair's_order": {"agree": 3, "disagree": 0}, "mean_difference": -0.224, "mean_absolute_difference_as_percent_of_the_mean_size": 6.9, "mean_absolute_difference_in_changes_between_members_as_percent_of_their_mean_size": 1.3}, "one-shot HSE06 against r²SCAN+rVV10": {"on_each_member's_sign": {"agree": 3, "disagree": 0}, "on_each_pair's_order": {"agree": 3, "disagree": 0}, "mean_difference": -0.49, "mean_absolute_difference_as_percent_of_the_mean_size": 15.1, "mean_absolute_difference_in_changes_between_members_as_percent_of_their_mean_size": 14.5}, "HSE06 against r²SCAN+rVV10": {"on_each_member's_sign": {"agree": 3, "disagree": 0}, "on_each_pair's_order": {"agree": 3, "disagree": 0}, "mean_difference": -0.493, "mean_absolute_difference_as_percent_of_the_mean_size": 15.3, "mean_absolute_difference_in_changes_between_members_as_percent_of_their_mean_size": 14.5}}}, {"quantity": "the film's energy over the compound's usual crystal, against free NH3 and H2O at 0 K, in meV per cation", "methods_and_checks": ["Single points, in VASP unless another code is named, on r²SCAN+rVV10 structures that the learned potential PET-MAD searched, at 0 K with static nuclei. One-shot HSE06 is HSE06's energy and levels on r²SCAN+rVV10's orbitals, without self-consistency. It hasn't been checked against measurements. A search with twice the effort, from another seed, found a lower form, by over 0.02 J/m², in 3 of 34 films with an ending or moved ions that keep their phase. The largest gain was 0.09 J/m², or 8% of their mean surface energy. The records give the forms so found, but a film with no such start may have missed as much."], "members": [{"member": "1 × (O replaced by NH) on each face", "r²SCAN+rVV10": 747.4, "r²SCAN": 698.6, "PBEsol": 646.8, "LDA": 688.1, "one-shot HSE06": 661.1, "HSE06": 660.8}, {"member": "3 × (O replaced by NH) on each face", "r²SCAN+rVV10": 977.1, "r²SCAN": 932.0, "PBEsol": 856.1, "LDA": 914.2, "one-shot HSE06": 872.1, "HSE06": 871.3}, {"member": "1 × (3 O replaced by 2 N) on each face", "r²SCAN+rVV10": 1180.3, "r²SCAN": 1113.2, "PBEsol": 1022.4, "LDA": 1122.9, "one-shot HSE06": 1031.9, "HSE06": 1031.0}], "agreement": {"margin": 3.0, "all methods": {"on_each_member's_sign": {"agree": 3, "disagree": 0}, "on_each_pair's_order": {"agree": 3, "disagree": 0}}, "r²SCAN against r²SCAN+rVV10": {"on_each_member's_sign": {"agree": 3, "disagree": 0}, "on_each_pair's_order": {"agree": 3, "disagree": 0}, "mean_difference": -53.7, "mean_absolute_difference_as_percent_of_the_mean_size": 5.5, "mean_absolute_difference_in_changes_between_members_as_percent_of_their_mean_size": 5.1}, "PBEsol against r²SCAN+rVV10": {"on_each_member's_sign": {"agree": 3, "disagree": 0}, "on_each_pair's_order": {"agree": 3, "disagree": 0}, "mean_difference": -126.0, "mean_absolute_difference_as_percent_of_the_mean_size": 13.1, "mean_absolute_difference_in_changes_between_members_as_percent_of_their_mean_size": 13.2}, "LDA against r²SCAN+rVV10": {"on_each_member's_sign": {"agree": 3, "disagree": 0}, "on_each_pair's_order": {"agree": 3, "disagree": 0}, "mean_difference": -59.9, "mean_absolute_difference_as_percent_of_the_mean_size": 6.2, "mean_absolute_difference_in_changes_between_members_as_percent_of_their_mean_size": 1.3}, "one-shot HSE06 against r²SCAN+rVV10": {"on_each_member's_sign": {"agree": 3, "disagree": 0}, "on_each_pair's_order": {"agree": 3, "disagree": 0}, "mean_difference": -113.0, "mean_absolute_difference_as_percent_of_the_mean_size": 11.7, "mean_absolute_difference_in_changes_between_members_as_percent_of_their_mean_size": 14.3}, "HSE06 against r²SCAN+rVV10": {"on_each_member's_sign": {"agree": 3, "disagree": 0}, "on_each_pair's_order": {"agree": 3, "disagree": 0}, "mean_difference": -114.0, "mean_absolute_difference_as_percent_of_the_mean_size": 11.8, "mean_absolute_difference_in_changes_between_members_as_percent_of_their_mean_size": 14.5}}}, {"quantity": "the energy of the change from the bare film, against free NH3 and H2O at 0 K, in eV for each (O replaced by NH)", "methods_and_checks": ["Single points, in VASP unless another code is named, on r²SCAN+rVV10 structures that the learned potential PET-MAD searched, at 0 K with static nuclei. One-shot HSE06 is HSE06's energy and levels on r²SCAN+rVV10's orbitals, without self-consistency. It hasn't been checked against measurements. A search with twice the effort, from another seed, found a lower form, by over 0.02 J/m², in 3 of 34 films with an ending or moved ions that keep their phase. The largest gain was 0.09 J/m², or 8% of their mean surface energy. The records give the forms so found, but a film with no such start may have missed as much."], "members": [{"member": "1 × (O replaced by NH) on each face", "r²SCAN+rVV10": 1.155, "r²SCAN": 1.189, "PBEsol": 1.072, "LDA": 1.054, "one-shot HSE06": 1.097, "HSE06": 1.098}, {"member": "3 × (O replaced by NH) on each face", "r²SCAN+rVV10": 0.997, "r²SCAN": 1.019, "PBEsol": 0.916, "LDA": 0.954, "one-shot HSE06": 0.928, "HSE06": 0.927}], "agreement": {"margin": 0.03, "all methods": {"on_each_member's_sign": {"agree": 2, "disagree": 0}, "on_each_pair's_order": {"agree": 1, "disagree": 0}}, "r²SCAN against r²SCAN+rVV10": {"on_each_member's_sign": {"agree": 2, "disagree": 0}, "on_each_pair's_order": {"agree": 1, "disagree": 0}, "mean_difference": 0.028, "mean_absolute_difference_as_percent_of_the_mean_size": 2.6, "mean_absolute_difference_in_changes_between_members_as_percent_of_their_mean_size": 7.6}, "PBEsol against r²SCAN+rVV10": {"on_each_member's_sign": {"agree": 2, "disagree": 0}, "on_each_pair's_order": {"agree": 1, "disagree": 0}, "mean_difference": -0.082, "mean_absolute_difference_as_percent_of_the_mean_size": 7.6, "mean_absolute_difference_in_changes_between_members_as_percent_of_their_mean_size": 1.3}, "LDA against r²SCAN+rVV10": {"on_each_member's_sign": {"agree": 2, "disagree": 0}, "on_each_pair's_order": {"agree": 1, "disagree": 0}, "mean_difference": -0.072, "mean_absolute_difference_as_percent_of_the_mean_size": 6.7, "mean_absolute_difference_in_changes_between_members_as_percent_of_their_mean_size": 36.7}, "one-shot HSE06 against r²SCAN+rVV10": {"on_each_member's_sign": {"agree": 2, "disagree": 0}, "on_each_pair's_order": {"agree": 1, "disagree": 0}, "mean_difference": -0.0635, "mean_absolute_difference_as_percent_of_the_mean_size": 5.9, "mean_absolute_difference_in_changes_between_members_as_percent_of_their_mean_size": 7.0}, "HSE06 against r²SCAN+rVV10": {"on_each_member's_sign": {"agree": 2, "disagree": 0}, "on_each_pair's_order": {"agree": 1, "disagree": 0}, "mean_difference": -0.0635, "mean_absolute_difference_as_percent_of_the_mean_size": 5.9, "mean_absolute_difference_in_changes_between_members_as_percent_of_their_mean_size": 8.2}}}, {"quantity": "the mean surface energy of its two faces, against free O2 at 0 K, in J/m²", "methods_and_checks": ["Single points, in VASP unless another code is named, on r²SCAN+rVV10 structures that the learned potential PET-MAD searched, at 0 K with static nuclei. One-shot HSE06 is HSE06's energy and levels on r²SCAN+rVV10's orbitals, without self-consistency. It hasn't been checked against measurements. A search with twice the effort, from another seed, found a lower form, by over 0.02 J/m², in 3 of 34 films with an ending or moved ions that keep their phase. The largest gain was 0.09 J/m², or 8% of their mean surface energy. The records give the forms so found, but a film with no such start may have missed as much."], "members": [{"member": "1 × (O added as a peroxide) on each face", "note": "Its peroxide takes another site than in the like films of HfO2 and ZrO2. The two nearly tie, but give other stresses and levels.", "r²SCAN+rVV10": 1.949, "r²SCAN": 1.743, "PBEsol": 1.571, "LDA": 1.655, "one-shot HSE06": 1.651, "HSE06": 1.641}, {"member": "3 × (O added as a peroxide) on each face", "r²SCAN+rVV10": 2.497, "r²SCAN": 2.379, "PBEsol": 2.061, "LDA": 1.9, "one-shot HSE06": 2.405}], "agreement": {"margin": 0.02, "all methods": {"on_each_member's_sign": {"agree": 2, "disagree": 0}, "on_each_pair's_order": {"agree": 1, "disagree": 0}}, "r²SCAN against r²SCAN+rVV10": {"on_each_member's_sign": {"agree": 2, "disagree": 0}, "on_each_pair's_order": {"agree": 1, "disagree": 0}, "mean_difference": -0.162, "mean_absolute_difference_as_percent_of_the_mean_size": 7.3, "mean_absolute_difference_in_changes_between_members_as_percent_of_their_mean_size": 16.1}, "PBEsol against r²SCAN+rVV10": {"on_each_member's_sign": {"agree": 2, "disagree": 0}, "on_each_pair's_order": {"agree": 1, "disagree": 0}, "mean_difference": -0.407, "mean_absolute_difference_as_percent_of_the_mean_size": 18.3, "mean_absolute_difference_in_changes_between_members_as_percent_of_their_mean_size": 10.6}, "LDA against r²SCAN+rVV10": {"on_each_member's_sign": {"agree": 2, "disagree": 0}, "on_each_pair's_order": {"agree": 1, "disagree": 0}, "mean_difference": -0.446, "mean_absolute_difference_as_percent_of_the_mean_size": 20.0, "mean_absolute_difference_in_changes_between_members_as_percent_of_their_mean_size": 55.3}, "one-shot HSE06 against r²SCAN+rVV10": {"on_each_member's_sign": {"agree": 2, "disagree": 0}, "on_each_pair's_order": {"agree": 1, "disagree": 0}, "mean_difference": -0.195, "mean_absolute_difference_as_percent_of_the_mean_size": 8.8, "mean_absolute_difference_in_changes_between_members_as_percent_of_their_mean_size": 37.6}}}, {"quantity": "the film's energy over the compound's usual crystal, against free O2 at 0 K, in meV per cation", "methods_and_checks": ["Single points, in VASP unless another code is named, on r²SCAN+rVV10 structures that the learned potential PET-MAD searched, at 0 K with static nuclei. One-shot HSE06 is HSE06's energy and levels on r²SCAN+rVV10's orbitals, without self-consistency. It hasn't been checked against measurements. A search with twice the effort, from another seed, found a lower form, by over 0.02 J/m², in 3 of 34 films with an ending or moved ions that keep their phase. The largest gain was 0.09 J/m², or 8% of their mean surface energy. The records give the forms so found, but a film with no such start may have missed as much."], "members": [{"member": "1 × (O added as a peroxide) on each face", "note": "Its peroxide takes another site than in the like films of HfO2 and ZrO2. The two nearly tie, but give other stresses and levels.", "r²SCAN+rVV10": 599.2, "r²SCAN": 555.9, "PBEsol": 507.0, "LDA": 519.2, "one-shot HSE06": 541.0, "HSE06": 538.5}, {"member": "3 × (O added as a peroxide) on each face", "r²SCAN+rVV10": 756.5, "r²SCAN": 738.6, "PBEsol": 647.7, "LDA": 589.7, "one-shot HSE06": 757.3}], "agreement": {"margin": 3.0, "all methods": {"on_each_member's_sign": {"agree": 2, "disagree": 0}, "on_each_pair's_order": {"agree": 1, "disagree": 0}}, "r²SCAN against r²SCAN+rVV10": {"on_each_member's_sign": {"agree": 2, "disagree": 0}, "on_each_pair's_order": {"agree": 1, "disagree": 0}, "mean_difference": -30.6, "mean_absolute_difference_as_percent_of_the_mean_size": 4.5, "mean_absolute_difference_in_changes_between_members_as_percent_of_their_mean_size": 16.1}, "PBEsol against r²SCAN+rVV10": {"on_each_member's_sign": {"agree": 2, "disagree": 0}, "on_each_pair's_order": {"agree": 1, "disagree": 0}, "mean_difference": -100.0, "mean_absolute_difference_as_percent_of_the_mean_size": 14.8, "mean_absolute_difference_in_changes_between_members_as_percent_of_their_mean_size": 10.6}, "LDA against r²SCAN+rVV10": {"on_each_member's_sign": {"agree": 2, "disagree": 0}, "on_each_pair's_order": {"agree": 1, "disagree": 0}, "mean_difference": -123.0, "mean_absolute_difference_as_percent_of_the_mean_size": 18.2, "mean_absolute_difference_in_changes_between_members_as_percent_of_their_mean_size": 55.2}, "one-shot HSE06 against r²SCAN+rVV10": {"on_each_member's_sign": {"agree": 2, "disagree": 0}, "on_each_pair's_order": {"agree": 1, "disagree": 0}, "mean_difference": -28.7, "mean_absolute_difference_in_changes_between_members_as_percent_of_their_mean_size": 37.5}}}, {"quantity": "the energy of the change from the bare film, against free O2 at 0 K, in eV for each (O added as a peroxide)", "methods_and_checks": ["Single points, in VASP unless another code is named, on r²SCAN+rVV10 structures that the learned potential PET-MAD searched, at 0 K with static nuclei. One-shot HSE06 is HSE06's energy and levels on r²SCAN+rVV10's orbitals, without self-consistency. It hasn't been checked against measurements. A search with twice the effort, from another seed, found a lower form, by over 0.02 J/m², in 3 of 34 films with an ending or moved ions that keep their phase. The largest gain was 0.09 J/m², or 8% of their mean surface energy. The records give the forms so found, but a film with no such start may have missed as much."], "members": [{"member": "1 × (O added as a peroxide) on each face", "note": "Its peroxide takes another site than in the like films of HfO2 and ZrO2. The two nearly tie, but give other stresses and levels.", "r²SCAN+rVV10": -0.031, "r²SCAN": 0.047, "PBEsol": -0.046, "LDA": -0.296, "one-shot HSE06": 0.136, "HSE06": 0.119}, {"member": "3 × (O added as a peroxide) on each face", "r²SCAN+rVV10": 0.409, "r²SCAN": 0.503, "PBEsol": 0.36, "LDA": 0.089, "one-shot HSE06": 0.622}], "agreement": {"margin": 0.03, "all methods": {"on_each_member's_sign": {"agree": 1, "disagree": 1}, "on_each_pair's_order": {"agree": 1, "disagree": 0}}, "r²SCAN against r²SCAN+rVV10": {"on_each_member's_sign": {"agree": 1, "disagree": 1}, "on_each_pair's_order": {"agree": 1, "disagree": 0}, "mean_difference": 0.086, "mean_absolute_difference_as_percent_of_the_mean_size": 39.1, "mean_absolute_difference_in_changes_between_members_as_percent_of_their_mean_size": 3.6}, "PBEsol against r²SCAN+rVV10": {"on_each_member's_sign": {"agree": 2, "disagree": 0}, "on_each_pair's_order": {"agree": 1, "disagree": 0}, "mean_difference": -0.032, "mean_absolute_difference_as_percent_of_the_mean_size": 14.5, "mean_absolute_difference_in_changes_between_members_as_percent_of_their_mean_size": 7.7}, "LDA against r²SCAN+rVV10": {"on_each_member's_sign": {"agree": 2, "disagree": 0}, "on_each_pair's_order": {"agree": 1, "disagree": 0}, "mean_difference": -0.292, "mean_absolute_difference_as_percent_of_the_mean_size": 133.0, "mean_absolute_difference_in_changes_between_members_as_percent_of_their_mean_size": 12.5}, "one-shot HSE06 against r²SCAN+rVV10": {"on_each_member's_sign": {"agree": 1, "disagree": 1}, "on_each_pair's_order": {"agree": 1, "disagree": 0}, "mean_difference": 0.19, "mean_absolute_difference_as_percent_of_the_mean_size": 86.4, "mean_absolute_difference_in_changes_between_members_as_percent_of_their_mean_size": 10.5}}}]}